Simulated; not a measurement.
{"formula": "Si2HI", "space_group": "P2_1", "property": "spin–orbit splittings at the band edges", "method": {"name": "r²SCAN with spin–orbit coupling", "program": "dft", "known_error": "In our tests on 11 semiconductors with no atom heavier than tellurium, r²SCAN's split-off energies were typically 5% under the measured ones (in Carrier and Wei, arXiv:cond-mat/0403409), while its gaps are usually too narrow, and its spin splittings have had only one test against measurement (Sakano et al., arXiv:1205.3005)."}, "notes": ["The bands, and so the gap, were made self-consistent with spin–orbit coupling, with no atom moved.", "Coordinates of k are in the reciprocal axes of the conventional cell.", "The remaining notes are on the crystal's structure and ground state.", "The gap in r²SCAN+rVV10 is typically 20 to 30% too narrow, by our tests."], "structure": {"cell": {"a": 6.609, "b": 3.944, "c": 8.053, "beta": 105.67}, "sites": [["Si", "2a", 0.0946, 0, 0.0506], ["Si", "2a", 0.4013, 0.0002, 0.9581], ["H", "2a", 0.1537, 0.9997, 0.2429], ["I", "2a", 0.2964, 0.028, 0.6399]], "relaxed_in": "r²SCAN+rVV10", "starting_structure": "a calculated one from the Alexandria database"}, "values": {"r²SCAN_gap_without_the_coupling_eV": 1.37, "r²SCAN_gap_with_the_coupling_eV": 1.32, "valence_top_at": "near k = (0.02, 0, −0.5)", "conduction_bottom_at": "near k = (0.02, 0, −0.5)", "valence_spin_splitting_meV": 5, "valence_spin_splitting_coefficient_α_eV_Å": 0.14, "conduction_spin_splitting_meV": 0, "conduction_spin_splitting_coefficient_α_eV_Å": "under 0.05"}, "ground_state": {"method": "r²SCAN+rVV10", "program": "dft", "energy_above_hull_meV_per_atom": 54, "magnetic_order": "none"}, "notes_on_the_results": {"notes": ["Without the coupling, neither edge is a threefold level that lies clear of the other bands, so no split-off energy is given.", "Spins at the valence edge: the band's two branches lie 5.4 meV apart. The edge lies 0.021 Å⁻¹ from the zone-boundary point k = (0, 0, 0.5), where time reversal makes them meet, and 1.4 meV higher than the band there. Near that point they part by 2αk, with a linear coefficient α of 0.14 eV Å along [3 0 1] and next to nothing across it. The spins keep mostly to one axis, roughly along [0 0 1]. Their component along it makes up 100% of their squared length, with each direction of k weighted by its splitting squared. Rashba's pattern makes up 45% of the spins' squared length, with the same weights.", "Spins at the conduction edge: the band's two branches lie within 1 meV of each other. Near the zone-boundary point k = (0, 0, 0.5) they have no splitting that is linear in k, or one with a coefficient under 0.05 eV Å. The fit gives about 0.046, which is too small to be resolved here."]}, "run_times": {"this_property": ["r²SCAN single point, 2 runs (8 atoms): 9 s (50 k-points) and 22 s (200 k-points) on 4 vCPUs (Intel Xeon).", "r²SCAN single point with band energies, 3 runs (8 atoms, 50 k-points): from 14 s (bands at 29 k-points) to 28 s (bands at 116 k-points) on 4 vCPUs (Intel Xeon), summing to 56 s.", "r²SCAN+SOC single point with band energies (8 atoms, 50 k-points, with a search for the band edges over many further k-points): 27 s on 16 vCPUs (Intel Xeon).", "Together these used 13 vCPU-minutes."]}}